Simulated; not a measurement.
{"formula": "PdClF3", "space_group": "P1", "property": "altermagnetism and spin splitting", "method": {"name": "r²SCAN+rVV10", "program": "dft", "known_error": "Its classing of a given order agreed with a second analysis for all 137 antiferromagnets in our tests, so it is as sure as the calculated order and structure."}, "notes": ["These values belong to the calculated collinear order, which may well not be the real one, and another order would have others.", "The remaining notes are on the crystal's structure and ground state.", "Without a U, r²SCAN+rVV10 can turn an insulating oxide or halide with moments into a metal.", "r²SCAN+rVV10 can give a metal moments that are too large, or that the real one lacks, and can choose the wrong order."], "caution": "The crystal's structure or ground state is in some doubt; see the notes after the results.", "structure": {"cell": {"a": 6.335, "b": 8.008, "c": 6.902, "alpha": 89.99, "beta": 95.68, "gamma": 90}, "sites": [["Pd", "1a", 0, 0, 0], ["Pd", "1a", 0.0007, 0.4996, 0.0022], ["Pd", "1a", 0.4993, 0.9996, 0.0007], ["Pd", "1a", 0.4999, 0.5, 0.0019], ["Cl", "1a", 0.5817, 0.7488, 0.4832], ["Cl", "1a", 0.5849, 0.2508, 0.4803], ["Cl", "1a", 0.8961, 0.7503, 0.5286], ["Cl", "1a", 0.8989, 0.2497, 0.5325], ["F", "1a", 0.0015, 0.7472, 0.9988], ["F", "1a", 0.0054, 0.2525, 0.0323], ["F", "1a", 0.2493, 0.494, 0.8144], ["F", "1a", 0.2502, 0.0052, 0.812], ["F", "1a", 0.2876, 0.5065, 0.1877], ["F", "1a", 0.2886, 0.9935, 0.1874], ["F", "1a", 0.4978, 0.7502, 0.9865], ["F", "1a", 0.4997, 0.2493, 0.0054], ["F", "1a", 0.7101, 0.0049, 0.8162], ["F", "1a", 0.7129, 0.4944, 0.8188], ["F", "1a", 0.7499, 0.9938, 0.186], ["F", "1a", 0.7515, 0.5062, 0.1866]], "relaxed_in": "r²SCAN+rVV10", "starting_structure": "a calculated one from the Alexandria database"}, "values": {"is_altermagnet": false, "largest_spin_moment_within_a_sphere_μB": 1.04}, "ground_state": {"method": "r²SCAN+rVV10", "program": "dft", "energy_above_hull_meV_per_atom": 83, "magnetic_order": "antiferromagnetic"}, "notes_on_the_results": {"notes": ["In the calculated order, spins are opposed in half of the Pd1–Pd2 pairs at 4.00 Å. An element's sites are numbered as they come in the structure. The real crystal's pattern can be another.", "It isn't an altermagnet, since a translation takes one spin's atoms to the other's, which makes the two spins' bands the same at every k-point. None of the orders that were searched is one.", "The remaining notes are on the crystal's structure and ground state.", "The crystal's structure is within 0.1 Å of space group Pm.", "The crystal's relaxation began in space group P1 with 10 atoms in the primitive cell, and didn't keep that symmetry.", "A non-collinear magnetic order, of which none was calculated, is likely to be lower."]}}